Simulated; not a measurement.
{"formula": "FeBO3", "space_group": "R-3c", "property": "relaxed structure and ground state", "method": {"name": "LDA", "program": "dft", "in_general": "The crystal is relaxed with density functional theory in a plane-wave PAW code, using LDA, the local density approximation, with spin. DFT starts from a learned potential's guess (PET-MAD or PET-OMat) where that lies near the starting structure, and from the starting structure too where the guess goes far. A few collinear magnetic orders are tried wherever a moment survives, and the relaxation keeps the starting symmetry unless such an order lowers it. All this is at 0 K, for perfectly ordered crystals, without zero-point energy, spin–orbit coupling, a Hubbard U or long-range dispersion forces.", "caveats": ["The ground state's runs didn't search the filling of the open d or f shell, so a state of lower energy, perhaps with a gap, may have been missed.", "Its PAW files were made for PBE, and in tests two programs' LDA formation energies typically differed by 0.01 eV per atom, and by 0.02 in oxides."]}, "notes": ["The Fe ions lie on a symmetry axis with their d level partly filled, and no run started from a Jahn–Teller distortion that alternates from ion to ion. So LDA could have missed a gap that needs such a distortion, or an order of the orbitals or charges."], "values": {"volume_Å3_per_atom": 7.53, "density_g_per_cm3": 5.06, "formation_energy_eV_per_atom": -2.051, "band_gap_eV": 0.0, "magnetic_order": "ferromagnetic", "net_spin_moment_μB_per_formula_unit": 1.0, "largest_atomic_spin_moment_μB": 0.78}, "structure": {"cell": {"a": 4.419, "c": 13.357}, "sites": [["Fe", "6b", 0, 0, 0], ["B", "6a", 0, 0, 0.25], ["O", "18e", 0.3103, 0, 0.25]], "relaxed_in": "LDA", "starting_structure": "a measured one from the Crystallography Open Database", "before_relaxation": {"space_group": "R-3c", "cell": {"a": 4.626, "c": 14.493}, "sites": [["Fe", "6b", 0, 0, 0], ["B", "6a", 0, 0, 0.25], ["O", "18e", 0.2981, 0, 0.25]]}}, "measured": ["Measured at an unlisted temperature: a = 4.626 Å and c = 14.493 Å (Diehl, Solid State Communications, 1975; COD 1511131). The relaxed volume is 15.9% smaller. In the measured cell, the relaxed fractional coordinates put every atom within 0.06 Å of its measured place."], "notes_on_the_results": {"notes": ["Relaxed FeBO₃: space group R-3c, 10 atoms in the primitive cell, 7.53 Å³ per atom, 5.06 g/cm³", "Neighbours: Fe has 6 O at 1.89 Å [FeO₆ octahedron]. B has 3 O at 1.37 Å. O has 1 B at 1.37 Å and 2 Fe at 1.89 Å. The shortest Fe–Fe distance is 3.39 Å.", "Formation energy: −2.051 eV per atom, from hcp Fe (space group P6_3/mmc; LDA puts this form 160 meV per atom lower than bcc Fe), α-rhombohedral B (space group R-3m) and O₂ molecules.", "Magnetism: ferromagnetic, with a net moment of 1.00 μB per formula unit (μ₀M = 0.309 T). The moments within atomic spheres, whose radii are about 0.4 of each atom's shortest bond and so grow with it, are Fe 0.78 μB.", "This is the lowest state found from 18 collinear starts. On the structure relaxed from parallel spins, rougher runs with fewer k-points give the states these energies in meV per Fe, by the share of Fe–Fe pairs that are opposed: parallel, 0; 1/6 at 3.39 Å and 1/3 at 4.42 Å, +16.9; 1/3 at 3.39 Å and 2/3 at 4.42 Å, +30; half at 3.39 Å and none at 4.42 Å, +31; all at 3.39 Å and none at 4.42 Å, +72. With each relaxed and with the full k-points, the best other state of short period lies 28 meV per Fe higher. An order that turns over less often, as with two layers up and two down, or unevenly, as with one spin in four, lies closer to parallel spins, at +16.2 meV per Fe with the full k-points, but isn't counted as the best other state. The list leaves out further states, from +35 up.", "Band gap (LDA): none, as the valence and conduction bands overlap, by at least 0.21 eV. The density of states at the Fermi level, averaged over about 0.1 eV, is 0.27 per eV per atom. Its spin polarisation is 100%, in favour of the minority spin. It is a half-metal: the majority spin has a gap of 0.93 eV, with the Fermi level 0.24 eV above the gap's lower edge."]}, "run_times": {"this_calculation": ["LDA single point, 24 runs: from 4 s (10 atoms, 245 k-points, light settings) to 40 s (10 atoms, 11×11×11 k-mesh, spin-polarised) on 4 vCPUs, summing to 4.3 min.", "LDA single point, 4 runs (spin-polarised): from 11 s (20 atoms, 200 k-points, light settings) to 34 s (40 atoms, 400 k-points) on 16 vCPUs (AMD EPYC), summing to 75 s.", "LDA relaxation, 6 runs (spin-polarised): from 5 s (10 atoms, 675 k-points, 2 steps) to 17 s (40 atoms, 140 k-points, 5 steps) on 16 vCPUs (AMD EPYC), summing to 51 s.", "LDA single point with band energies, 3 runs (10 atoms, 1,600 k-points, spin-polarised): from 7 s (bands at 292 k-points) to 23 s (bands at 1,077 k-points) on 16 vCPUs, summing to 39 s.", "LDA single point with band energies, 2 runs (10 atoms, 1,600 k-points, spin-polarised): 20 s (bands at 17 k-points) and 21 s (bands at 23 k-points) on 4 vCPUs (Intel Xeon).", "Together these used 64 vCPU-minutes."]}}